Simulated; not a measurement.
{"series": "Knocking F off Si(100)-(2×1), with one F on each dimer atom, from atom 76", "what_changes": "the kick's angle from the normal, at one azimuth", "about": "These values are gathered from the members' own records, and the series may have further members that aren't given here. A pair of members is compared in the methods that have both. The methods disagree on it if two put it in opposite orders, each by more than any stated margin, and it's otherwise too close to tell if one is within that margin. Signs are counted likewise. A percentage is null where the mean size is within the margin. Agreement between methods doesn't show that they're right.", "quantities": [{"quantity": "the least kick that takes it off, in eV", "methods_and_checks": ["Molecular dynamics in r²SCAN in VASP, on few k-points, with each threshold found to within 3%. Where surfaces are compared, each has one site, chosen for its few bonds to the host, and beside a foreign atom if any is. It needn't be the easiest site. A group's atoms all get the same velocity, and the threshold for a recoil of just one of them could be quite different. A sample was searched again in other functionals. Three thresholds in r²SCAN were checked against electron-beam damage. A threshold's largest part is the energy to free an atom, which was checked by 24 elements' cohesive energies, without zero-point or spin–orbit terms. In r²SCAN those are a mean of 0.36 eV (6%) off, and the differences between elements 0.51 eV (25%), of which 94% have the right sign. The three thresholds meet the marks that were set beforehand, but those differences miss theirs, of 20%, so a comparison between elemental solids is rough."], "members": [{"member": "0°", "r²SCAN": 6.78}, {"member": "25°", "r²SCAN": 7.33}, {"member": "50°", "note": "After a weaker kick it comes back while moving fast sideways, and might then bounce off.", "r²SCAN": 8.75}]}, {"quantity": "the frozen removal energy, in eV", "methods_and_checks": ["In VASP, on few k-points. The energy to take the kicked atoms far away with every atom frozen, theirs and the slab's, as single points on the r²SCAN structure. The slab and the free atoms are each neutral, and each the lowest that a few starting spins led to. The other methods start from r²SCAN's electronic states, and only rVV10 has long-range dispersion. Nothing relaxes, so it's more than a desorption energy. It can't be measured."], "members": [{"member": "0°", "r²SCAN": 5.72, "r²SCAN+rVV10": 5.76, "PBEsol": 6.09, "RPBE": 5.5, "HSE06": 5.61}, {"member": "25°", "r²SCAN": 5.72, "r²SCAN+rVV10": 5.76, "PBEsol": 6.09, "RPBE": 5.5, "HSE06": 5.61}, {"member": "50°", "r²SCAN": 5.72, "r²SCAN+rVV10": 5.76, "PBEsol": 6.09, "RPBE": 5.5, "HSE06": 5.61}], "agreement": {"margin": 0.1, "all methods": {"on_each_member's_sign": {"agree": 3, "disagree": 0}, "on_each_pair's_order": {"agree": 0, "disagree": 0, "too_close_to_tell": 3}}, "r²SCAN+rVV10 against r²SCAN": {"on_each_member's_sign": {"agree": 3, "disagree": 0}, "on_each_pair's_order": {"agree": 0, "disagree": 0, "too_close_to_tell": 3}, "mean_difference": 0.04, "mean_absolute_difference_as_percent_of_the_mean_size": 0.7, "mean_absolute_difference_in_changes_between_members_as_percent_of_their_mean_size": null}, "PBEsol against r²SCAN": {"on_each_member's_sign": {"agree": 3, "disagree": 0}, "on_each_pair's_order": {"agree": 0, "disagree": 0, "too_close_to_tell": 3}, "mean_difference": 0.37, "mean_absolute_difference_as_percent_of_the_mean_size": 6.5, "mean_absolute_difference_in_changes_between_members_as_percent_of_their_mean_size": null}, "RPBE against r²SCAN": {"on_each_member's_sign": {"agree": 3, "disagree": 0}, "on_each_pair's_order": {"agree": 0, "disagree": 0, "too_close_to_tell": 3}, "mean_difference": -0.22, "mean_absolute_difference_as_percent_of_the_mean_size": 3.8, "mean_absolute_difference_in_changes_between_members_as_percent_of_their_mean_size": null}, "HSE06 against r²SCAN": {"on_each_member's_sign": {"agree": 3, "disagree": 0}, "on_each_pair's_order": {"agree": 0, "disagree": 0, "too_close_to_tell": 3}, "mean_difference": -0.11, "mean_absolute_difference_as_percent_of_the_mean_size": 1.9, "mean_absolute_difference_in_changes_between_members_as_percent_of_their_mean_size": null}}}]}